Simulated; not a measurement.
{"series": "HCOOH* → HCO* + OH* on Rh(111)", "what_changes": "the layer that covers the face", "about": "These values are gathered from the members' own records, and the series may have further members that aren't given here. A pair of members is compared in the methods that have both. The methods disagree on it if two put it in opposite orders, each by more than any stated margin, and it's otherwise too close to tell if one is within that margin. Signs are counted likewise. A percentage is null where the mean size is within the margin. Agreement between methods doesn't show that they're right.", "quantities": [{"quantity": "the top above the free molecule, in eV", "methods_and_checks": ["Plane-wave PAW DFT. rev-vdW-DF2 made the structures and vibrations, from starts that learned potentials proposed, and r²SCAN+rVV10, optB88-vdW and RPBE are single points on those structures. optB88-vdW is close kin to rev-vdW-DF2, so their agreement shows little. RPBE has no dispersion, so it binds large fragments too weakly, to the slab and to each other. A star marks what is adsorbed. Energies are electronic, with no zero-point energy unless they say so. PET-MAD ran with D3 dispersion. A covered cell keeps its whole layer, and no barrier to getting through that is counted. Against 15 barriers of small molecules on Ru, Rh, Ir and NiAl, derived from measurements (three are those of functionals that match molecular beams, one of them RPBE), the mean absolute error was 0.41 eV (46% of the mean size) in rev-vdW-DF2, 0.50 (55%) in r²SCAN+rVV10, 0.35 (39%) in optB88-vdW and 0.16 (18%) in RPBE. On average rev-vdW-DF2 put the 7 from the gas 0.56 eV (77%) too low, the 5 splittings on the surface 0.29 eV (31%) too low and the 3 recombinations 0.28 eV (22%) too high. In rev-vdW-DF2, 29 differences between them of over 0.2 eV (0.87 on average) were 58% off, and 86% had the right sign. So rev-vdW-DF2 missed our pass mark (0.2 eV and 25%, with differences under 50% off and 85% right in sign). RPBE met it. Trends between faces are barely tested. No measured case had a halogen, a precursor or a large ligand, or was on Mo or a silicide. That check is of clean faces. Among spectators only two values were checked, water's binding among O on Ru and CO's barrier to burning among O on Rh (with 0.44 of a layer, against the measured 0.5), and the mean absolute error was 0.18 eV (20% of the mean size) in rev-vdW-DF2, 0.33 (37%) in r²SCAN+rVV10, 0.18 (21%) in optB88-vdW and 0.27 (30%) in RPBE. These are too few for a pass."], "members": [{"member": "none", "rev-vdW-DF2": -0.22, "r²SCAN+rVV10": -0.48, "optB88-vdW": -0.27, "RPBE": 0.71}, {"member": "(Cp)*, 2 in the cell, or 1.3 a nm² (Cp is cyclopentadienyl, C5H5)", "note": "Its own record lists doubts.", "rev-vdW-DF2": -0.4, "r²SCAN+rVV10": -0.67, "optB88-vdW": -0.47, "RPBE": 0.66}, {"member": "acac*, 2 in the cell, or 1.3 a nm² (acac is acetylacetonate, C5H7O2)", "note": "Its own record lists doubts.", "rev-vdW-DF2": -0.24, "r²SCAN+rVV10": -0.5, "optB88-vdW": -0.32, "RPBE": 0.76}, {"member": "hfac*, 2 in the cell, or 1.3 a nm² (hfac is hexafluoroacetylacetonate, C5HO2F6)", "note": "Its own record lists doubts.", "rev-vdW-DF2": -0.31, "r²SCAN+rVV10": -0.58, "optB88-vdW": -0.39, "RPBE": 0.78}, {"member": "(Cp)*, 3 in the cell, or 1.9 a nm² (Cp is cyclopentadienyl, C5H5)", "note": "Its own record lists doubts.", "rev-vdW-DF2": -0.35, "r²SCAN+rVV10": -0.63, "optB88-vdW": -0.42, "RPBE": 0.86}, {"member": "(EtCp)*, 3 in the cell, or 1.9 a nm² (EtCp is ethylcyclopentadienyl, C7H9)", "note": "Its own record lists doubts.", "rev-vdW-DF2": -0.25, "r²SCAN+rVV10": -0.48, "optB88-vdW": -0.35, "RPBE": 0.55}, {"member": "(MeCp)*, 3 in the cell, or 1.9 a nm² (MeCp is methylcyclopentadienyl, C6H7)", "note": "Its own record lists doubts.", "rev-vdW-DF2": -0.28, "r²SCAN+rVV10": -0.51, "optB88-vdW": -0.37, "RPBE": 0.75}, {"member": "acac*, 3 in the cell, or 1.9 a nm² (acac is acetylacetonate, C5H7O2)", "note": "Its own record lists doubts.", "rev-vdW-DF2": -0.42, "r²SCAN+rVV10": -0.67, "optB88-vdW": -0.52, "RPBE": 0.75}, {"member": "Me-amd*, 4 in the cell, or 2.5 a nm² (Me-amd is N,N'-dimethylacetamidinate, C4H9N2)", "note": "Its own record lists doubts.", "rev-vdW-DF2": -0.33, "r²SCAN+rVV10": -0.64, "optB88-vdW": -0.44, "RPBE": 0.99}, {"member": "CH2CHCH2*, 3 in the cell, or 3.0 a nm²", "note": "Its own record lists doubts.", "rev-vdW-DF2": -0.29, "r²SCAN+rVV10": -0.59, "optB88-vdW": -0.35, "RPBE": 1.05}, {"member": "PF3*, 3 in the cell, or 3.0 a nm²", "note": "Its own record lists doubts.", "rev-vdW-DF2": -0.21, "r²SCAN+rVV10": -0.51, "optB88-vdW": -0.3, "RPBE": 0.9}, {"member": "CO*, 6 in the cell, or 6.0 a nm²", "note": "Its own record lists doubts.", "rev-vdW-DF2": -0.22, "r²SCAN+rVV10": -0.51, "optB88-vdW": -0.33, "RPBE": 0.86}, {"member": "Cl*, 6 in the cell, or 6.0 a nm²", "note": "Its own record lists doubts.", "rev-vdW-DF2": 0.45, "r²SCAN+rVV10": 0.27, "optB88-vdW": 0.32, "RPBE": 1.53}, {"member": "CO*, 10 in the cell, or 9.9 a nm²", "note": "Its own record lists doubts.", "rev-vdW-DF2": 0.59, "r²SCAN+rVV10": 0.24, "optB88-vdW": 0.5, "RPBE": 2.19}, {"member": "F*, 10 in the cell, or 9.9 a nm²", "note": "Its own record lists doubts. ", "r²SCAN+rVV10": 0.26, "optB88-vdW": 0.46, "RPBE": 1.81}]}]}